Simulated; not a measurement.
{"formula": "FeNi6Ga", "space_group": "P4/mmm", "property": "magnetic ground state among collinear orders", "method": {"name": "r²SCAN", "program": "dft", "known_error": "On metals of V to Ni other than oxides and halides in our tests, it told rightly whether a magnet has a net moment or is an antiferromagnet in 82 of 96, made strong magnets' net moments 14% too large on average, and gave moments to 13 of 22 that have no magnetic order. Its competing phases and elements may have used any of our builds. Put on one zero, their energies agreed within 0.13 meV per atom in nine of ten, but about one magnetic run in fifty ended in another state."}, "notes": ["The moments are spins alone, and a site's is that within a sphere whose radius is about 0.4 of its atom's shortest bond.", "A label such as Ni1 counts that element's sites, in the structure's order.", "Moments that are too large can reverse the polarisation's sign, as they do in iron.", "r²SCAN puts the magnetic metals Cr, Fe and Co too low in energy beside many of their compounds, so one that has been made can seem unstable, most of all where that element is among its competing phases.", "In our tests r²SCAN made most magnetic metals' net moments too large, a few by over half. A weak moment can be several times too large, and even a large one may not be real."], "caution": "Some of these results are doubtful; see the notes after them.", "structure": {"cell": {"a": 3.535, "c": 7.026}, "sites": [["Fe", "1a", 0, 0, 0], ["Ni", "1c", 0.5, 0.5, 0], ["Ni", "1d", 0.5, 0.5, 0.5], ["Ni", "4i", 0, 0.5, 0.2457], ["Ga", "1b", 0, 0, 0.5]], "relaxed_in": "r²SCAN", "starting_structure": "a calculated one from the Alexandria database"}, "values": {"magnetic_order": "ferromagnetic", "kind_of_order_is_decided_in_this_method": true, "net_moment_μB_per_formula_unit": 6.42, "magnetisation_T": 0.85, "site_moments_μB": {"Fe": 3.2, "Ni1": 0.76, "Ni2": 0.43, "Ni3": 0.64, "Ga": -0.03}, "spin_polarisation_at_fermi_level_percent": -46, "list_of_orders": [{"order": "parallel spins", "energy_meV_per_magnetic_atom": 0}, {"order": "spins opposed in none of the Fe–Fe pairs at 3.53 Å and half at 7.03 Å", "energy_meV_per_magnetic_atom": 10.9}, {"order": "spins opposed in none of the Fe–Fe pairs at 3.53 Å and all at 7.03 Å", "energy_meV_per_magnetic_atom": 24}, {"order": "spins opposed in half of the Fe–Fe pairs at 3.53 Å and all at 7.03 Å", "energy_meV_per_magnetic_atom": 70}, {"order": "spins opposed in all of the Fe–Fe pairs at 3.53 Å and none at 7.03 Å", "energy_meV_per_magnetic_atom": 77}]}, "ground_state": {"method": "r²SCAN", "program": "dft", "energy_above_hull_meV_per_atom": 1}, "notes_on_the_results": {"notes": ["By their coarse meshes of k-points, the list's energies can be several meV off.", "The polarisation is averaged over about 0.1 eV, and is negative since it favours the minority spin.", "This is the lowest state found from nine collinear starts. The list's distances and energies, per magnetic atom, are from rougher runs with fewer k-points, on the structure relaxed from parallel spins. With the two compared states relaxed and with the full k-points, the best other state of short period (spins opposed in none of the pairs at 3.53 Å and all at 7.03 Å) lies 24 meV per magnetic atom higher. An order that turns over less often, as with two layers up and two down, or unevenly, as with one spin in four, lies closer to parallel spins, at +10.1 meV per magnetic atom with the full k-points, but isn't counted as the best other state. The list leaves out further states, from +81 up. The atoms that count as magnetic here are all of the Fe and 5/6 of the Ni."]}}